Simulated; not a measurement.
{"formula": "Y3CrS6", "space_group": "Pnnm", "property": "effective masses", "method": {"name": "r²SCAN without spin–orbit coupling or phonons, as the bare bands' conductivity masses, averaged over each edge's carriers at 300 K", "program": "The DFT code and BoltzTraP2 26.3.1", "known_error": "We have no test on magnets, whose masses depend strongly on the functional."}, "notes": ["A carrier's mass is the harmonic mean over directions.", "The distance to the next band is the least at one k-point, among the states within 0.1 eV of the edge.", "A density-of-states mass is that of one band with both spins which would hold as many carriers.", "The moments are held in their order, which a real crystal may have lost at 300 K. Another order, even of nearly the same energy, can halve or double a heavy mass.", "The remaining notes are on the crystal's structure and ground state.", "r²SCAN can choose the wrong magnetic order, or give one to a crystal that really has none."], "caution": "The crystal's structure or ground state is in some doubt; see the notes after the results.", "structure": {"cell": {"a": 13.318, "b": 15.973, "c": 3.769}, "sites": [["Y", "4g", 0.2436, 0.099, 0], ["Y", "4g", 0.3178, 0.8527, 0], ["Y", "4g", 0.4514, 0.2792, 0], ["Cr", "2a", 0, 0, 0], ["Cr", "2c", 0, 0.5, 0], ["S", "4g", 0.1044, 0.2472, 0], ["S", "4g", 0.1194, 0.8917, 0], ["S", "4g", 0.1802, 0.4803, 0], ["S", "4g", 0.1879, 0.7104, 0], ["S", "4g", 0.4171, 0.5748, 0], ["S", "4g", 0.4792, 0.0975, 0]], "relaxed_in": "r²SCAN", "starting_structure": "a calculated one from the Materials Project"}, "values": {"electron_mass_mₑ": 0.49, "electron_masses_by_direction_mₑ": {"along c": 0.33, "along a": 0.63, "along b": 0.65}, "electron_density_of_states_mass_mₑ": 0.31, "effective_density_of_conduction_states_at_300_K_per_cm3": 4.4e+18, "conduction_bottom_at": "Γ", "distance_to_the_next_conduction_band_of_its_spin_eV": 0.22, "distance_to_the_conduction_bottom_of_the_other_spin_eV": 0.34, "hole_mass_mₑ": 0.78, "hole_masses_by_direction_mₑ": {"along b": 0.43, "along c": 0.84, "along a": 3.0}, "hole_density_of_states_mass_mₑ": 0.67, "effective_density_of_valence_states_at_300_K_per_cm3": 1.4e+19, "valence_top_at": "Γ", "distance_to_the_next_valence_band_of_its_spin_eV": 0.0, "distance_to_the_valence_top_of_the_other_spin_eV": 0.03}, "ground_state": {"method": "r²SCAN", "program": "dft", "energy_above_hull_meV_per_atom": 6, "magnetic_order": "ferromagnetic", "kind_of_order_is_decided_in_this_method": false}, "notes_on_the_results": {"notes": ["The remaining notes are on the crystal's structure and ground state.", "The magnetic order is undecided, since the lowest states are too close to rank with confidence.", "The gap depends on the order: in r²SCAN and on the same k-points, another state, with opposed spins and no net moment, has a gap that is 0.09 eV wider.", "Without a U, the gap in r²SCAN of a compound with moments on an open d shell can be several times too narrow."]}, "run_times": {"this_property": ["r²SCAN single point with band energies, 8 runs (40 atoms, 60 k-points, spin-polarised): from 48 s (bands at 24 k-points) to 3.2 min (bands at 148 k-points) on 16 vCPUs (AMD EPYC), summing to 19 min.", "BoltzTraP2, band interpolation and Boltzmann transport (40 atoms, 17 bands, 393 irreducible k-points): 10 s on 4 vCPUs (AMD EPYC).", "Together these used 5.1 vCPU-hours."]}}